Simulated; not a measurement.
{"formula": "LaPdAuZn", "space_group": "R3m", "property": "optical response and colour of a metal", "method": {"name": "r²SCAN", "program": "dft", "known_error": "In our tests on 21 metals, its reflectance near 633 nm missed the measured one by 4 percentage points in the median, but by 19 to 28 in copper, TiN and AuAl₂, and in an earlier test by 38 in VN."}, "notes": ["The spectrum is that of independent particles, without local fields or spin–orbit coupling. The free electrons' damping isn't calculated, but taken as 0.1 eV. The transitions between bands are smeared by 0.1 eV, and their lifetimes, which would smooth peaks and dips, are left out.", "A reflectance is a flat surface's at normal incidence, and the colour is that of its mirror reflection in daylight. They and ε are means over polarisations. The film is free-standing and has that mean ε, and the sunlight is AM1.5G. The sphere is far smaller than the wavelength, and a value for a range is a mean over photon energy. The dip is the lowest clear local minimum from 390 to 750 nm, and its place is only rough.", "r²SCAN puts the filled d bands of Au too high, so any transitions from them begin too low, in a true metal by some tenths of an eV. r²SCAN misplaces the f levels of La, so the transitions from or to them are unreliable.", "The lowest plasmon is taken as the first energy at which ε₁ rises through zero with an ε₂ under 2, or under 5 if that zero is sharp. The strongest peak of energy loss can lie far higher. Over 8 eV ε₁ often grazes zero, so the plasmon can be many eV wide, and another zero could have counted. Its energy hasn't been tested against measurement."], "values": {"unscreened_plasma_energy_of_free_electrons_eV": 4.95, "least_unscreened_plasma_energy_over_polarisations_eV": 3.62, "polarisation_of_plasmon_and_onset": "across c", "lowest_plasmon_eV": 9.01, "interband_onset_eV": null, "reflectance_percent": {"450 nm": 48, "550 nm": 53, "633 nm": 63, "650 nm": 64}, "permittivity_at_633_nm": {"ε1": -8.1, "ε2": 11}, "dip_in_reflectance": {"wavelength_nm": 500, "reflectance_percent": 41}, "interband_ε2": {"0.5 eV": 50, "0.75 eV": 43, "1 eV": 35, "1.25 eV": 23, "1.5 eV": 18, "2 eV": 11, "3 eV": 9.8, "5 eV": 5.7}, "plasmonic_quality_−ε1/ε2_at_633_nm": 0.71, "colour_CIELAB": {"L*": 78, "a*": 10, "b*": 7, "C*": 12}, "sunlight_absorbed_by_an_opaque_piece_percent": 37, "daylight_through_a_10_nm_film_percent": 42, "width_of_hyperbolic_range_eV": 0.0, "absorption_of_a_small_sphere_in_water_um2_per_um3": {"400 to 700 nm": 23, "700 to 1350 nm": 5.3}, "mean_interband_ε2_from_800_to_2500_nm": 33}, "structure": {"cell": {"a": 4.469, "c": 14.867}, "sites": [["La", "3a", 0, 0, 0], ["Pd", "3a", 0, 0, 0.2116], ["Au", "3a", 0, 0, 0.7889], ["Zn", "3a", 0, 0, 0.5107]], "relaxed_in": "r²SCAN", "starting_structure": "a calculated one from the Alexandria database"}, "ground_state": {"method": "r²SCAN", "program": "dft", "energy_above_hull_meV_per_atom": 35, "magnetic_order": "none"}, "notes_on_the_results": {"notes": ["The free electrons' plasma energy is 4.95 eV (5.5 across c and 3.6 along c). The plasmon is given for light polarised across c, where the crystal conducts best. That polarisation's ε₁ first rises through zero at 2.51 eV, but with an ε₂ of 9.0 that is too damped to count as a plasmon. The lowest zero that is sharp, or has little loss, is the plasmon at 9.01 eV.", "Up to 8 eV, the mean ε₂ of the transitions between bands has a local peak of 12 at 2.7 eV. For light polarised across c, the ε₂ of the transitions between bands is already over 1 at 0.3 eV, the lowest energy that is looked at, so no onset is given. A clear window, in which it stays under 1 just above the plasmon, is looked for only where the plasmon lies under 5 eV.", "At 633 nm, by axis, ε is −12 + 11i across c and −0.57 + 13i along c. Depending on the polarisation, it reflects 71% across c and 47% along c, a contrast of 24 points.", "Between 0.5 and 5 eV, a small sphere of it in water absorbs with its most prominent peak at 2.31 eV, where its cross-section for each volume is 31 μm² per μm³ and ε is −3.8 + 6.6i for the polarisation that absorbs most. By 5 eV that cross-section has risen further, to 68. The sphere's plasmon needs ε₁ near −3.5 and a small ε₂.", "From 3.52 eV to 4.01 eV, ε₁ is negative for one polarisation and positive for another, and that is the widest of several such stretches. But to count as hyperbolic it has to be larger in size than ε₂ in both, and no such range is 0.05 eV wide. Within that stretch it comes nearest at 3.92 eV, where ε is −1.7 + 6.9i across c and 0.52 + 8.5i along c."]}, "run_times": {"this_property": ["r²SCAN single point with independent-particle optics (4 atoms, 700 k-points, 175-point k-mesh for the optics, 73 bands, k·p interpolation between the k-points): 46 s on 4 vCPUs (AMD EPYC)."]}}